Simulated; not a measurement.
{"subject": "InAs with Al on 6.25% of the In sites (1.1×10²¹ cm⁻³)", "series": ["Dopants on 6.25% of the In sites of InAs (1.1×10²¹ cm⁻³)", "Al on In in InAs"], "host": {"name": "InAs", "space_group": "F-43m", "conventional_vectors_ang": {"a": [6.082, 0.0, 0.0], "b": [0.0, 6.082, 0.0], "c": [0.0, 0.0, 6.082]}, "about": "Its lattice was relaxed beforehand in our DFT code, with r²SCAN+rVV10.", "conduction_edge_at": "Γ", "valence_edge_at": "Γ"}, "cell": {"about": "One neutral dopant in a periodic cell with the undoped lattice, so the dopants form an ordered array, all of them substitutional, with no pairs, clusters or compensating defects. It doesn't show whether so much can be dissolved, or how much of it would be active in a real sample. In particular, one neutral dopant can't form a negative DX centre by taking another's electron.", "formula": "In15As16Al", "nearest_dopants_apart_ang": 10.5, "vectors_ang": [[-6.082, 6.082, 6.082], [6.082, -6.082, 6.082], [6.082, 6.082, -6.082]]}, "structure": {"method": "r²SCAN in VASP 6.6.1 (our patched build), on a k-mesh of 3×3×3, through Γ, with our own optimiser. PBEsol first relaxed 6 starts with no symmetry in a cell of 64 atoms: the dopant on its site, with its neighbours moved out or in, with a bond broken in either of two ways, and shaken. r²SCAN then relaxed the lowest few there, each with the symmetry that it nearly had, and the best once more with no symmetry and a bond stretched. The lowest, and up to three others that might be lower at this concentration, were then relaxed in this cell. A form with less symmetry is taken only if it's lower by about 0.03 eV. In r²SCAN, a dopant whose valence differs from the replaced atom's began with a moment, and unless one is given lost it, or was lower without it. A hybrid's own relaxation, which wasn't run, might trap a carrier that this leaves free.", "site": "In site, beside 4 As", "point_group": "-43m", "keeps_the_site's_symmetry": true, "dopant's_move_ang": 0.0, "bonds_ang": ["As 2.486", "As 2.486", "As 2.486", "As 2.486"], "the_replaced_atom's_bonds_ang": ["As 2.634", "As 2.634", "As 2.634", "As 2.634"], "atoms_near_the_dopant_ang": ["Al 0.000 0.000 0.000", "As 1.435 -1.435 -1.435", "As -1.435 1.435 -1.435", "As -1.435 -1.435 1.435", "As 1.435 1.435 1.435"]}, "lattice_strain": {"method": "r²SCAN in VASP 6.6.1 (our patched build): the doped cell's stress, less the undoped cell's and corrected for the plane waves' cutoff and the forces left on its atoms, over the host's stiffness. This is the strain that would free the cell, to first order, averaged over the dopant's orientations. It includes the free carriers' own effect. The bands below are at the undoped lattice, and the gap's further change is the undoped host's under this strain, in r²SCAN.", "known_error": "Against measured lattices, for 17 dopants in Si, Ge, diamond, GaAs, GaSb and two oxides, the median error in the strain over the dopants' density was 0.25 Å³, or 9%, with every sign right, which passed our check. In those oxides, Nb's in SrTiO₃ was 1% too large, and Sn's in In₂O₃ 37% too small. It has no layered host.", "mean_linear_strain_percent": -0.461, "linear_strain_over_the_dopants'_density_ang3": -4.15, "gap's_further_change_eV": 0.076}, "bands": {"method": "Each method is a self-consistent run in VASP 6.6.1 (our patched build) on the structure above, with a Gaussian smearing of 0.08 eV and no spin–orbit coupling. Our own script unfolds its orbitals by projecting them on the host's Bloch states. A doped cell's band edge is where most of the weight of the host's edge state has gone, so the dopant's own states may lie in the gap beyond it. Where the dopant splits degenerate states, an edge or valley is the mean of those that fold onto one k-point of the cell. Changes are from the same cell with no dopant, and an edge's own shift is against the mean potential at the cores of the host's atoms beyond the dopant's neighbours. A share on an atom is that of the weight within all the atoms' spheres. Carriers count as free where over half of their orbital (or 35%, if that gives a whole number of them) lies on the host's few states nearest the edge, or nearly all on its nearest dozen, and the edge itself holds some. Two filled orbitals that share one such state evenly count as one. The plane waves reach 330 eV, with the PAW files Al_GW, As_GW and In_d_GW. The array folds host states near the conduction edge onto each other, and the dopant's self-consistent potential mixes them. The scattering potential is the root-mean-square matrix element between those that first become nearly level, about 1.19 eV from the edge and 1.03 Å⁻¹ apart, times the cell's volume. Where a second band is nearly level at the same wavevector, the mean includes the element with it too, which may be zero by symmetry. In the Born approximation the rate of scattering between them goes as its square. It isn't a mobility, and says nothing of scattering between other states. It's left out where the dopant mixes them strongly with further levels.", "known_error": "For 11 isovalent dopants in tetrahedral hosts and In₂O₃, HSE06's change of gap, with the lattice free, always had the measured sign, and a median error of 0.02 eV, or 18% (15 to 34% in the meta-GGAs). It missed our check on the differences between one host's dopants. In our tests on F in ZnO and Al in Si, a cutoff of 620 eV with finer grids moved the meta-GGAs' change of gap, Fermi level and mass by at most 1%. For Al in 54 atoms of Si, a finer k-mesh moved HSE06's by 3%, 1% and under 1%. The array's shape matters. For 147 dopants in two shapes of cell, scaled to one concentration, r²SCAN's change of gap differed by a median of 0.012 eV (28% of it), and for one in ten by over 0.04 eV, or more than its own size. ", "HSE06, a screened hybrid": {"k_mesh": "2×2×2, shifted off Γ", "spin": "It was run without spin.", "outcome": "It gives no free carriers.", "undoped_gap_eV": 0.377, "gap_change_eV": 0.058, "conduction_edge": {"shift_eV": 0.017, "weight_kept_percent": 100, "on_the_dopant_percent": 2.2}, "valence_edge": {"shift_eV": -0.041, "weight_kept_percent": 97, "on_the_dopant_percent": 0.6}, "gap_between_the_cell's_filled_and_empty_bands_at_the_k_points_run_eV": 0.436, "conduction_band_at_the_level_that_one_electron_for_each_dopant_would_reach": {"slope_over_the_undoped_band's": 0.99, "at_each_pair_of_k_points": [0.99, 0.99, 0.99, 0.99], "with_only_the_seven_nearest_put_down_to_the_array": 0.99, "with_the_array's_own_slowing": 0.98, "weight_kept_percent": 98, "on_the_dopant_percent": 1.7, "mostly_in_its_shell": "s", "on_the_replaced_atom_when_undoped_percent": 3.3}, "scattering_potential_for_electrons_eV_ang3": 13.0}, "r²SCAN, a meta-GGA": {"k_mesh": "6×6×6, shifted off Γ", "spin": "It was run without spin.", "outcome": "It gives no free carriers.", "gap_change_eV": 0.064, "conduction_edge": {"shift_eV": 0.023, "weight_kept_percent": 100, "on_the_dopant_percent": 2.1}, "valence_edge": {"shift_eV": -0.041, "weight_kept_percent": 97, "on_the_dopant_percent": 0.6}, "gap_between_the_cell's_filled_and_empty_bands_at_the_k_points_run_eV": 0.192, "conduction_band_at_the_level_that_one_electron_for_each_dopant_would_reach": {"slope_over_the_undoped_band's": 0.99, "at_each_pair_of_k_points": [0.99, 0.99, 0.99, 0.99], "with_only_the_seven_nearest_put_down_to_the_array": 0.99, "with_the_array's_own_slowing": 0.98, "weight_kept_percent": 98, "on_the_dopant_percent": 1.5, "mostly_in_its_shell": "s", "on_the_replaced_atom_when_undoped_percent": 3.4}, "scattering_potential_for_electrons_eV_ang3": 16.0}, "TASK, a meta-GGA made for band gaps": {"k_mesh": "6×6×6, shifted off Γ", "spin": "It was run without spin.", "outcome": "It gives no free carriers.", "gap_change_eV": 0.088, "conduction_edge": {"shift_eV": 0.043, "weight_kept_percent": 100, "on_the_dopant_percent": 2.0}, "valence_edge": {"shift_eV": -0.045, "weight_kept_percent": 97, "on_the_dopant_percent": 0.6}, "gap_between_the_cell's_filled_and_empty_bands_at_the_k_points_run_eV": 0.742, "conduction_band_at_the_level_that_one_electron_for_each_dopant_would_reach": {"slope_over_the_undoped_band's": 0.98, "at_each_pair_of_k_points": [0.99, 0.99, 0.98, 0.98], "with_only_the_seven_nearest_put_down_to_the_array": 0.98, "with_the_array's_own_slowing": 0.96, "weight_kept_percent": 97, "on_the_dopant_percent": 1.4, "mostly_in_its_shell": "s", "on_the_replaced_atom_when_undoped_percent": 3.2}, "scattering_potential_for_electrons_eV_ang3": 32.0}, "LAK, a meta-GGA made for gaps and bonding": {"k_mesh": "6×6×6, shifted off Γ", "spin": "It was run without spin.", "outcome": "It gives no free carriers.", "gap_change_eV": 0.049, "conduction_edge": {"shift_eV": 0.013, "weight_kept_percent": 100, "on_the_dopant_percent": 2.1}, "valence_edge": {"shift_eV": -0.037, "weight_kept_percent": 97, "on_the_dopant_percent": 0.6}, "gap_between_the_cell's_filled_and_empty_bands_at_the_k_points_run_eV": 0.639, "conduction_band_at_the_level_that_one_electron_for_each_dopant_would_reach": {"slope_over_the_undoped_band's": 0.99, "at_each_pair_of_k_points": [0.99, 0.99, 0.99, 0.99], "with_only_the_seven_nearest_put_down_to_the_array": 0.99, "with_the_array's_own_slowing": 0.98, "weight_kept_percent": 98, "on_the_dopant_percent": 1.7, "mostly_in_its_shell": "s", "on_the_replaced_atom_when_undoped_percent": 3.3}, "scattering_potential_for_electrons_eV_ang3": 10.0}}, "run_times": ["PBEsol relaxation of a doped cell in VASP, 6 runs (64 atoms): 139 to 539 s each on 8 vCPUs (AMD EPYC, Intel Xeon).", "r²SCAN relaxation of a doped cell in VASP (64 atoms): 639 s on 16 vCPUs (Intel Xeon).", "r²SCAN relaxation of a doped cell in VASP (64 atoms): 2,364 s on 32 vCPUs (Intel Xeon).", "r²SCAN relaxation of a doped cell in VASP (32 atoms): 559 s on 8 vCPUs (AMD EPYC).", "r²SCAN stress of the doped cell in VASP (32 atoms): 631 s on 16 vCPUs (AMD EPYC).", "r²SCAN stress of the undoped cell in VASP (32 atoms): 982 s on 16 vCPUs (AMD EPYC).", "r²SCAN bands of the doped cell in VASP (32 atoms): 584 s on 16 vCPUs (AMD EPYC).", "r²SCAN bands of the undoped cell in VASP (32 atoms): 866 s on 16 vCPUs (AMD EPYC).", "TASK bands of the doped cell in VASP (32 atoms): 599 s on 16 vCPUs (Intel Xeon).", "TASK bands of the undoped cell in VASP (32 atoms): 828 s on 16 vCPUs (AMD EPYC).", "LAK bands of the doped cell in VASP (32 atoms): 534 s on 16 vCPUs (AMD EPYC).", "LAK bands of the undoped cell in VASP (32 atoms): 733 s on 16 vCPUs (AMD EPYC).", "HSE06 bands of the doped cell in VASP (32 atoms): 1,492 s on 32 vCPUs (AMD EPYC).", "HSE06 bands of the undoped cell in VASP (32 atoms): 1,824 s on 32 vCPUs (AMD EPYC)."]}